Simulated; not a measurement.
{"formula": "Pb2(CO3)(S2O3)", "space_group": "Pnma", "property": "band gap under pressure", "method": {"name": "r²SCAN, from cells of slightly less and more volume with the shape and atoms relaxed, at 0 K", "program": "dft", "known_error": "In our tests of r²SCAN on nine mostly stiff crystals without moments, the gap's dE/d ln V was on average 1.0 eV from the measured one and its dE/dP 7 meV per GPa, though a soft crystal's error per GPa can be many times that."}, "notes": ["The slopes leave out spin–orbit coupling, which can change them.", "The remaining notes are on the crystal's structure and ground state.", "The gap in r²SCAN is typically 20 to 30% too narrow, by our tests.", "With spin–orbit coupling a gap in r²SCAN is usually too narrow, so it needn't be nearer the real one than the gap without."], "caution": "Some of these results are doubtful; see the notes after them.", "values": {"gap_slope_with_pressure_meV_per_GPa": null, "gap_slope_with_log_volume_eV": null, "least_direct_gap_slope_with_log_volume_eV": null, "hydrostatic_bulk_modulus_GPa": 56.1}, "structure": {"cell": {"a": 16.372, "b": 8.775, "c": 4.606}, "sites": [["Pb", "8d", 0.1361, 0.0133, 0.0874], ["C", "4c", 0.2121, 0.25, 0.6208], ["S", "4c", 0.0032, 0.25, 0.5751], ["S", "4c", 0.3862, 0.25, 0.0735], ["O", "4c", 0.0612, 0.25, 0.3283], ["O", "4c", 0.1861, 0.25, 0.8863], ["O", "8d", 0.014, 0.1105, 0.7494], ["O", "8d", 0.2248, 0.1213, 0.4962]], "relaxed_in": "r²SCAN", "starting_structure": "a measured one from the Crystallography Open Database"}, "ground_state": {"method": "r²SCAN", "program": "dft", "energy_above_hull_meV_per_atom": 33, "band_gap_eV": 3.17, "band_gap_with_spin_orbit_eV": 2.71, "magnetic_order": "none"}, "notes_on_the_results": {"notes": ["With 2% less and more volume (steps of 0.02 in ln V), and the shape and atoms relaxed, the pressure changes by +1.19 and −1.06 GPa, which is a bulk modulus of 56.1 GPa. Each 1% of volume changes a by 0.33%, b by 0.33% and c by 0.34%.", "The r²SCAN gap changes by −6 meV when squeezed and by −3 meV when stretched. Those make no single slope. The squeezed side alone gives a dE/d ln V of 0.31 eV and the stretched side −0.15, and neither counts as a result.", "The least direct gap changes by −18 meV when squeezed and by +6 meV when stretched. Those make no single slope. The squeezed side alone gives a dE/d ln V of 0.88 eV and the stretched side 0.30, and neither counts as a result.", "The remaining notes are on the crystal's structure and ground state.", "The ground state's band edges weren't searched for again with spin–orbit coupling, so its gap with that may be too wide."]}, "run_times": {"this_property": ["r²SCAN relaxation in a fixed cell, 6 runs (44 atoms, 64 k-points): from 33 s (1 step) to 2.2 min (8 steps) on 16 vCPUs (Intel Xeon), summing to 7.7 min.", "r²SCAN single point with band energies, 3 runs (44 atoms, 16 k-points, bands at 42 k-points): 26 to 37 s each on 16 vCPUs (Intel Xeon), summing to 1.7 min.", "Together these used 2.5 vCPU-hours."]}}